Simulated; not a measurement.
{"formula": "LaRh4In", "space_group": "F-43m", "property": "Bader charges", "method": {"name": "r²SCAN, with Bader's analysis of the density", "program": "our DFT code", "known_error": "In our tests on over 100 crystals, our DFT code's and VASP's mean charges of an element differed by 0.01 e in the median, and by about 0.3 e at most, in perchlorates, where our DFT code's match a calculation with all the electrons."}, "notes": ["A Bader charge is not an oxidation state: in a salt it's usually smaller, and in an alloy it also counts how the atoms share the space.", "Our own script averages the atoms' charges, and gives any maximum of the density on a bond between two like atoms of a non-metal or metalloid to those atoms.", "Electrons between the atoms, as in an electride, count as an atom's unless the density has a maximum there."], "values": {"mean_charges_e": {"La": 1.44, "Rh": -0.49, "In": 0.52}, "mean_basin_volumes_Å3": {"La": 18.9, "Rh": 17.5, "In": 18.2}}, "structure": {"cell": {"a": 7.534}, "sites": [["La", "4a", 0, 0, 0], ["Rh", "16e", 0.6239, 0.6239, 0.6239], ["In", "4c", 0.25, 0.25, 0.25]], "relaxed_in": "r²SCAN", "starting_structure": "a calculated one from the Alexandria database"}, "ground_state": {"method": "r²SCAN", "program": "our DFT code", "energy_above_hull_meV_per_atom": 95, "magnetic_order": "none"}, "run_times": {"this_property": ["Our DFT code, r²SCAN single point with Bader charges (6 atoms, 1,024 k-points): 8 s on 4 vCPUs (AMD EPYC)."]}}